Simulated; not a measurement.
{"formula": "VPd3Au2", "space_group": "C2/m", "property": "Bader charges", "method": {"name": "r²SCAN, with Bader's analysis of the density", "program": "our DFT code", "known_error": "In our tests on over 100 crystals, our DFT code's and VASP's mean charges of an element differed by 0.01 e in the median, and by about 0.3 e at most, in perchlorates, where our DFT code's match a calculation with all the electrons."}, "notes": ["Sites are numbered by element in the order of the structure's list, and are given only where an element's atoms differ by 0.05 e or more.", "A Bader charge is not an oxidation state: in a salt it's usually smaller, and in an alloy it also counts how the atoms share the space.", "Our own script averages the atoms' charges, and gives any maximum of the density on a bond between two like atoms of a non-metal or metalloid to those atoms.", "Electrons between the atoms, as in an electride, count as an atom's unless the density has a maximum there.", "The values leave out spin–orbit coupling.", "The remaining notes are on the crystal's structure and ground state.", "r²SCAN can give a metal moments that are too large, or that the real one lacks, and can choose the wrong order."], "values": {"mean_charges_e": {"V": 1.13, "Pd": -0.22, "Au": -0.24}, "charges_of_unlike_sites_e": {"Au1": -0.67, "Au2": -0.1, "Au3": -0.1}, "mean_basin_volumes_Å3": {"V": 10.6, "Pd": 16.0, "Au": 17.7}}, "structure": {"cell": {"a": 4.926, "b": 8.484, "c": 9.141, "beta": 99.79}, "sites": [["V", "4g", 0, 0.3355, 0], ["Pd", "4i", 0.2607, 0, 0.761], ["Pd", "8j", 0.2473, 0.3292, 0.7645], ["Au", "2a", 0, 0, 0], ["Au", "2d", 0, 0.5, 0.5], ["Au", "4h", 0, 0.1667, 0.5]], "relaxed_in": "r²SCAN", "starting_structure": "a calculated one from the Alexandria database"}, "ground_state": {"method": "r²SCAN", "program": "our DFT code", "energy_above_hull_meV_per_atom": 49, "magnetic_order": "antiferromagnetic"}, "notes_on_the_results": {"notes": ["The remaining notes are on the crystal's structure and ground state.", "The crystal lies 49 meV per atom above another structure of this formula, one from Alexandria in space group Cmmm."]}, "run_times": {"this_property": ["Our DFT code, r²SCAN single point with Bader charges (24 atoms, 240 k-points, spin-polarised): 2.4 min on 16 vCPUs (Intel Xeon)."]}}